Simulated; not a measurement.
{"formula": "Ag2InGaO4", "space_group": "P-3m1", "property": "surface energy and band edges", "of": {"face": "(0 1 -1 1)", "terminations": ["O, with Ag (out of AgO) at 0.44 Å and In at 0.64 Å beneath it as cut", "O (out of AgO), with Ga at 1.08 Å, O at 1.77 Å, AgO at 2.19 Å and In at 2.41 Å beneath it as cut"]}, "method": {"name": "r²SCAN on a slab", "program": "dft"}, "notes": ["The cut isn't flat, but goes round some atoms.", "The cut breaks 5.0 Ga–O (2.04 Å), 5.0 In–O (2.14 Å) and 2.5 Ag–O (2.10 Å) bonds per nm², besides 9.9 Ag–Ag (3.13 Å) contacts, for the two new faces together.", "The slab's two sides differ, so its energy and stress are their means, and any pair of numbers is in the order of the terminations.", "The slab is bare and stoichiometric. A learned potential (PET-OMat) chose its cut.", "The remaining notes are on the crystal's structure and ground state.", "r²SCAN puts Cu's and Ag's filled d levels too high, so such a compound's gap is typically 0.8 to 1.5 eV too narrow, and can close."], "caution": "Some of these results are doubtful; see the notes after them.", "values": {"mean_surface_energy_J_per_m2": null, "ionisation_energy_eV": null, "electron_affinity_eV": null}, "structure": {"cell": {"a": 3.129, "c": 12.581}, "sites": [["Ag", "2d", "1/3", "2/3", 0.2575], ["In", "1a", 0, 0, 0], ["Ga", "1b", 0, 0, 0.5], ["O", "2d", "1/3", "2/3", 0.0915], ["O", "2d", "1/3", "2/3", 0.4242]], "relaxed_in": "r²SCAN", "starting_structure": "a calculated one from the Open Quantum Materials Database", "slab": {"atoms": 48, "thickness_A": 15.9, "surface_cell": {"a": 3.13, "b": 12.96, "gamma": 96.9}}}, "ground_state": {"method": "r²SCAN", "program": "dft", "energy_above_hull_meV_per_atom": 49, "magnetic_order": "none"}, "notes_on_the_results": {"notes": ["As cut, the slab has an electric field inside, from a polar cut or from charge that passes between its sides, and it wasn't relaxed. Another termination of this face needn't have one. Such a field tilts a slab's levels, and makes its energy depend on its thickness. So its figures are unreliable, and none is given as a value."], "on_the_method": {"known_error": "None applies, since it gives no value."}}, "run_times": {"this_property": ["The learned potential PET-OMat, first guess at the structure, which DFT may not use (8 atoms): 9 s on 4 vCPUs (Intel Xeon).", "The learned potential PET-OMat, screening and relaxations of candidate slabs, 3 runs (at most 128 atoms): from 37 s (1 face) to 5.1 min (14 faces) on 16 vCPUs, summing to 6.8 min.", "r²SCAN relaxation in a fixed cell (32 atoms, 16 k-points, cell with vacuum, 5 steps): 22 s on 16 vCPUs (AMD EPYC).", "r²SCAN single point, 3 runs: from 15 s (8 atoms, 351 k-points) to 72 s (32 atoms, 27 k-points, cell with vacuum) on 4 vCPUs (Intel Xeon), summing to 2.0 min.", "r²SCAN relaxation in a fixed cell, 5 runs (cell with vacuum): from 24 s (56 atoms, 10 k-points, 4 steps) to 76 s (96 atoms, 8 k-points, 5 steps) on 16 vCPUs (AMD EPYC), summing to 4.1 min.", "r²SCAN single point, 11 runs: from 11 s (16 atoms, 195 k-points) to 2.9 min (48 atoms, 90 k-points, cell with vacuum) on 16 vCPUs (AMD EPYC), summing to 8.8 min.", "r²SCAN single point, 2 runs: 23 s (8 atoms, 351 k-points) and 37 s (32 atoms, 12 k-points, cell with vacuum) on 4 vCPUs (AMD EPYC).", "r²SCAN single point with band energies, 3 runs (cell with vacuum): from 47 s (48 atoms, 27 k-points, bands at 23 k-points) to 2.1 min (96 atoms, 15 k-points, bands at 17 k-points) on 16 vCPUs (AMD EPYC), summing to 4.4 min.", "r²SCAN single point with band energies (8 atoms, 225 k-points, bands at 1 k-point): 8 s on 4 vCPUs (AMD EPYC).", "HSE06 single point with band energies (8 atoms, 225 k-points, bands at 2 k-points): 15 s on 16 vCPUs (AMD EPYC).", "HSE06 single point, 3 runs (cell with vacuum): from 93 s (32 atoms, 12 k-points) to 3.9 min (64 atoms, 6 k-points) on 16 vCPUs (AMD EPYC), summing to 7.0 min.", "Together these used 8.7 vCPU-hours.", "These runs were for 4 cuts of its faces together."]}}